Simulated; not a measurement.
{"formula": "Nb2V3Mo6", "space_group": "C2/m", "property": "plasma frequency and Fermi velocity", "method": {"name": "r²SCAN", "program": "The DFT code and BoltzTraP2 26.3.1", "known_error": "In our tests on 28 metals, its plasma frequencies missed the measured ones by 13% in the median and were mostly too high, most of all in the magnets Fe and FeSn, at 1.7 and 2.6 times the measured."}, "notes": ["BoltzTraP2 interpolated the bands from 7046 irreducible k-points. The sums over the Fermi surface are at 300 K, without spin–orbit coupling. The plasma frequency is Drude's, unscreened. All electrons are taken to have one mean free path λ, which isn't calculated. Correlations that make electrons heavier are left out."], "values": {"plasma_frequency_eV": 5.86, "rms_fermi_velocity_1e5_m_per_s": 5.79, "resistivity_times_mean_free_path_1e-16_ohm_m2": 9.06, "lowest_plasma_frequency_eV": 5.02, "highest_plasma_frequency_eV": 7.01, "resistivity_times_mean_free_path_along_best_axis_1e-16_ohm_m2": 6.5, "resistivity_times_mean_free_path_along_worst_axis_1e-16_ohm_m2": 12.2}, "structure": {"cell": {"a": 28.148, "b": 4.393, "c": 2.738, "beta": 93.75}, "sites": [["Nb", "4i", 0.4533, 0, 0.6349], ["V", "2a", 0, 0, 0], ["V", "4i", 0.1835, 0, 0.453], ["Mo", "4i", 0.0942, 0, 0.7275], ["Mo", "4i", 0.272, 0, 0.1807], ["Mo", "4i", 0.3603, 0, 0.9153]], "relaxed_in": "r²SCAN", "starting_structure": "a calculated one from the Alexandria database"}, "ground_state": {"method": "r²SCAN", "program": "dft", "energy_above_hull_meV_per_atom": 60, "magnetic_order": "none"}, "notes_on_the_results": {"notes": ["The plasma frequency is 7.01 eV at 2° from the normal to the ab plane, 5.35 along b and 5.02 at 2° from a, with a root mean square of 5.86. On their own k-mesh, these sums have 0.60 states per eV and atom at the Fermi level.", "The resistivity times λ is 6.50 × 10⁻¹⁶ Ω m² at 2° from the normal to the ab plane, 10.5 along b and 12.2 at 2° from a, with a harmonic mean of 9.06."]}, "run_times": {"this_property": ["r²SCAN single point with band energies, 16 runs (11 atoms, 240 k-points): from 16 s (bands at 128 k-points) to 51 s (bands at 1,174 k-points) on 16 vCPUs (AMD EPYC), summing to 9.2 min.", "BoltzTraP2, band interpolation and Boltzmann transport, 4 runs (11 atoms, 10 bands): from 7 s (128 irreducible k-points) to 39 s (2,621 irreducible k-points) on 4 vCPUs (Intel Xeon), summing to 68 s.", "BoltzTraP2, band interpolation and Boltzmann transport (11 atoms, 10 bands, 7,046 irreducible k-points): 2.9 min on 32 vCPUs (AMD EPYC).", "Together these used 4.1 vCPU-hours."]}}